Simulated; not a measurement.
{"series": "The ions of IrO2(OH)ₙ, in the gas", "what_changes": "the number of OH ligands, n", "about": "These values are gathered from the members' own records, and the series may have further members that aren't given here. A pair of members is compared in the methods that have both. The methods disagree on it if two put it in opposite orders, each by more than any stated margin, and it's otherwise too close to tell if one is within that margin. Signs are counted likewise. A percentage is null where the mean size is within the margin. Agreement between methods doesn't show that they're right.", "quantities": [{"quantity": "the vertical ionisation energy, in eV", "methods_and_checks": ["Single points in PySCF, in a triple-zeta basis with diffuse functions (quadruple zeta for CCSD(T)), on ωB97X-D3(BJ) structures, with a shared spin–orbit shift and, unless the value is vertical, zero-point energy. A member may never have been made. The check that follows covers only the members that are marked as within it. On 24 measured vertical ionisation energies of transition metals' compounds (d⁰ and d¹⁰ halides and oxides, metallocenes and two carbonyls), ωB97M-V is off by a mean of 0.22 eV (2.3%), which passes the limit of 5% that was set beforehand, as do its trends."], "members": [{"member": "IrO2", "note": "ωB97M-V is 0.41 eV from CCSD(T) for this value, so the main value is unsure.", "ωB97M-V": 11.0, "PBE0-D3(BJ)": 11.0, "r²SCAN-D4": 11.02, "B2GP-PLYP-D3(BJ)": 10.49, "CCSD(T)": 10.59}, {"member": "IrO2(OH)", "note": "The double hybrid lies 1.08 eV outside the other functionals' range for this value. Either side may be wrong, as where one determinant describes a species badly. In the reference determinant of B2GP-PLYP-D3(BJ), IrO2(OH)⁺ at the neutral's structure is a mixture of spins (⟨S²⟩ is 1.06, against 0.75 for a pure doublet), which makes B2GP-PLYP-D3(BJ) less sure.", "ωB97M-V": 10.77, "PBE0-D3(BJ)": 10.63, "r²SCAN-D4": 10.36, "B2GP-PLYP-D3(BJ)": 11.85, "CCSD(T)": 10.7}, {"member": "IrO2(OH)2", "note": "ωB97M-V is 0.65 eV from CCSD(T) for this value, so the main value is unsure. CCSD(T) is unsure, since its triples move it by 0.70 eV for this value.", "ωB97M-V": 9.86, "PBE0-D3(BJ)": 9.67, "r²SCAN-D4": 9.27, "B2GP-PLYP-D3(BJ)": 8.81, "CCSD(T)": 9.21}], "agreement": {"margin": 0.05, "all methods": {"on_each_member's_sign": {"agree": 3, "disagree": 0}, "on_each_pair's_order": {"agree": 2, "disagree": 1}}, "PBE0-D3(BJ) against ωB97M-V": {"on_each_member's_sign": {"agree": 3, "disagree": 0}, "on_each_pair's_order": {"agree": 3, "disagree": 0}, "mean_difference": -0.11, "mean_absolute_difference_as_percent_of_the_mean_size": 1.0, "mean_absolute_difference_in_changes_between_members_as_percent_of_their_mean_size": 16.7}, "r²SCAN-D4 against ωB97M-V": {"on_each_member's_sign": {"agree": 3, "disagree": 0}, "on_each_pair's_order": {"agree": 3, "disagree": 0}, "mean_difference": -0.327, "mean_absolute_difference_as_percent_of_the_mean_size": 3.2, "mean_absolute_difference_in_changes_between_members_as_percent_of_their_mean_size": 53.5}, "B2GP-PLYP-D3(BJ) against ωB97M-V": {"on_each_member's_sign": {"agree": 3, "disagree": 0}, "on_each_pair's_order": {"agree": 2, "disagree": 1}, "mean_difference": -0.16, "mean_absolute_difference_as_percent_of_the_mean_size": 8.3, "mean_absolute_difference_in_changes_between_members_as_percent_of_their_mean_size": 186.8}, "CCSD(T) against ωB97M-V": {"on_each_member's_sign": {"agree": 3, "disagree": 0}, "on_each_pair's_order": {"agree": 2, "disagree": 1}, "mean_difference": -0.377, "mean_absolute_difference_as_percent_of_the_mean_size": 3.6, "mean_absolute_difference_in_changes_between_members_as_percent_of_their_mean_size": 50.9}}}, {"quantity": "the adiabatic ionisation energy, in eV", "methods_and_checks": ["Single points in PySCF, in a triple-zeta basis with diffuse functions (quadruple zeta for CCSD(T)), on ωB97X-D3(BJ) structures, with a shared spin–orbit shift and, unless the value is vertical, zero-point energy. A member may never have been made. Each ion has the lowest form that any start reached. Other isomers weren't searched for, and may lie lower. The check that follows covers only the members that are marked as within it. On 23 measured adiabatic ionisation energies of transition metals' compounds (small oxides, carbonyls, Cp compounds and three monofluorides), ωB97M-V is off by a mean of 0.22 eV (2.9%), which passes the limit of 5% that was set beforehand, as do its trends."], "members": [{"member": "IrO2", "ωB97M-V": 10.64, "PBE0-D3(BJ)": 10.57, "r²SCAN-D4": 10.39, "B2GP-PLYP-D3(BJ)": 10.21, "CCSD(T)": 10.35}, {"member": "IrO2(OH)", "note": "The double hybrid lies 0.60 eV outside the other functionals' range for this value. Either side may be wrong, as where one determinant describes a species badly. In the reference determinant of B2GP-PLYP-D3(BJ), IrO2(OH)⁺ is a mixture of spins (⟨S²⟩ is 0.99, against 0.75 for a pure doublet), which makes B2GP-PLYP-D3(BJ) less sure.", "ωB97M-V": 10.35, "PBE0-D3(BJ)": 10.22, "r²SCAN-D4": 10.0, "B2GP-PLYP-D3(BJ)": 10.95, "CCSD(T)": 10.35}, {"member": "IrO2(OH)2", "note": "ωB97M-V is 0.36 eV from CCSD(T) for this value, so the main value is unsure.", "ωB97M-V": 9.56, "PBE0-D3(BJ)": 9.41, "r²SCAN-D4": 9.16, "B2GP-PLYP-D3(BJ)": 8.86, "CCSD(T)": 9.2}], "agreement": {"margin": 0.05, "all methods": {"on_each_member's_sign": {"agree": 3, "disagree": 0}, "on_each_pair's_order": {"agree": 2, "disagree": 1}}, "PBE0-D3(BJ) against ωB97M-V": {"on_each_member's_sign": {"agree": 3, "disagree": 0}, "on_each_pair's_order": {"agree": 3, "disagree": 0}, "mean_difference": -0.117, "mean_absolute_difference_as_percent_of_the_mean_size": 1.1, "mean_absolute_difference_in_changes_between_members_as_percent_of_their_mean_size": 7.4}, "r²SCAN-D4 against ωB97M-V": {"on_each_member's_sign": {"agree": 3, "disagree": 0}, "on_each_pair's_order": {"agree": 3, "disagree": 0}, "mean_difference": -0.333, "mean_absolute_difference_as_percent_of_the_mean_size": 3.3, "mean_absolute_difference_in_changes_between_members_as_percent_of_their_mean_size": 13.9}, "B2GP-PLYP-D3(BJ) against ωB97M-V": {"on_each_member's_sign": {"agree": 3, "disagree": 0}, "on_each_pair's_order": {"agree": 2, "disagree": 1}, "mean_difference": -0.177, "mean_absolute_difference_as_percent_of_the_mean_size": 5.7, "mean_absolute_difference_in_changes_between_members_as_percent_of_their_mean_size": 120.4}, "CCSD(T) against ωB97M-V": {"on_each_member's_sign": {"agree": 3, "disagree": 0}, "on_each_pair's_order": {"agree": 2, "disagree": 0, "too_close_to_tell": 1}, "mean_difference": -0.217, "mean_absolute_difference_as_percent_of_the_mean_size": 2.1, "mean_absolute_difference_in_changes_between_members_as_percent_of_their_mean_size": 33.3}}}, {"quantity": "the adiabatic electron affinity, in eV", "methods_and_checks": ["Single points in PySCF, in a triple-zeta basis with diffuse functions (quadruple zeta for CCSD(T)), on ωB97X-D3(BJ) structures, with a shared spin–orbit shift and, unless the value is vertical, zero-point energy. A member may never have been made. Each ion has the lowest form that any start reached. Other isomers weren't searched for, and may lie lower. The check that follows covers only the members that are marked as within it. On 36 measured adiabatic electron affinities of transition metals' compounds (mostly oxides and carbonyls, with only two halides), ωB97M-V is off by a mean of 0.20 eV (9.8%), which passes the limit of 12% that was set beforehand, as do its trends."], "members": [{"member": "IrO2", "ωB97M-V": 3.5, "PBE0-D3(BJ)": 3.46, "r²SCAN-D4": 3.51, "B2GP-PLYP-D3(BJ)": 3.44, "CCSD(T)": 3.59}, {"member": "IrO2(OH)", "ωB97M-V": 2.36, "PBE0-D3(BJ)": 2.25, "r²SCAN-D4": 2.12, "B2GP-PLYP-D3(BJ)": 1.97, "CCSD(T)": 2.09}, {"member": "IrO2(OH)2", "note": "ωB97M-V is 0.35 eV from CCSD(T) for this value, so the main value is unsure.", "ωB97M-V": 2.99, "PBE0-D3(BJ)": 2.81, "r²SCAN-D4": 2.69, "B2GP-PLYP-D3(BJ)": 3.34, "CCSD(T)": 3.34}], "agreement": {"margin": 0.05, "all methods": {"on_each_member's_sign": {"agree": 3, "disagree": 0}, "on_each_pair's_order": {"agree": 3, "disagree": 0}}, "PBE0-D3(BJ) against ωB97M-V": {"on_each_member's_sign": {"agree": 3, "disagree": 0}, "on_each_pair's_order": {"agree": 3, "disagree": 0}, "mean_difference": -0.11, "mean_absolute_difference_as_percent_of_the_mean_size": 3.7, "mean_absolute_difference_in_changes_between_members_as_percent_of_their_mean_size": 12.3}, "r²SCAN-D4 against ωB97M-V": {"on_each_member's_sign": {"agree": 3, "disagree": 0}, "on_each_pair's_order": {"agree": 3, "disagree": 0}, "mean_difference": -0.177, "mean_absolute_difference_as_percent_of_the_mean_size": 6.2, "mean_absolute_difference_in_changes_between_members_as_percent_of_their_mean_size": 27.2}, "B2GP-PLYP-D3(BJ) against ωB97M-V": {"on_each_member's_sign": {"agree": 3, "disagree": 0}, "on_each_pair's_order": {"agree": 3, "disagree": 0}, "mean_difference": -0.0333, "mean_absolute_difference_as_percent_of_the_mean_size": 9.0, "mean_absolute_difference_in_changes_between_members_as_percent_of_their_mean_size": 64.9}, "CCSD(T) against ωB97M-V": {"on_each_member's_sign": {"agree": 3, "disagree": 0}, "on_each_pair's_order": {"agree": 3, "disagree": 0}, "mean_difference": 0.0567, "mean_absolute_difference_as_percent_of_the_mean_size": 8.0, "mean_absolute_difference_in_changes_between_members_as_percent_of_their_mean_size": 54.4}}}, {"quantity": "the peak of the total cross section for ionisation by electrons, in Å²", "methods_and_checks": ["The binary-encounter-Bethe (BEB) model, on PySCF's Hartree–Fock orbitals with its threshold moved to DFT's ionisation energy, or on G₀W₀'s levels from ωB97X-D3(BJ). Both have core potentials beyond Ne. On 1 measured peak cross section of a transition metal's compound, BEB on Hartree–Fock's levels is off by 0.30 Å² (2.0%), but that is too few to judge."], "members": [{"member": "IrO2", "BEB on Hartree–Fock's levels": 7.16, "BEB on G₀W₀'s levels": 8.47}, {"member": "IrO2(OH)", "BEB on Hartree–Fock's levels": 8.39, "BEB on G₀W₀'s levels": 10.1}, {"member": "IrO2(OH)2", "BEB on Hartree–Fock's levels": 9.95, "BEB on G₀W₀'s levels": 12.2}], "agreement": {"BEB on G₀W₀'s levels against BEB on Hartree–Fock's levels": {"on_each_member's_sign": {"agree": 3, "disagree": 0}, "on_each_pair's_order": {"agree": 3, "disagree": 0}, "mean_difference": 1.76, "mean_absolute_difference_as_percent_of_the_mean_size": 20.7, "mean_absolute_difference_in_changes_between_members_as_percent_of_their_mean_size": 33.7}}}, {"quantity": "the mean static electronic polarisability, in Å³", "methods_and_checks": ["ωB97M-V without its VV10 term, in PySCF, with all electrons in x2c-TZVPPall and diffuse functions. The polarisability is the electronic part alone, from the dipole in small static fields. The check that follows covers only the members that are marked as within it. On 16 measured polarisabilities (of hydrides, halides, three metallocenes and OsO4), ωB97M-V is off by a mean of 0.31 Å³ (3.6%), which passes the limit of 6% that was set beforehand, as do its trends."], "members": [{"member": "IrO2", "ωB97M-V": 6.06}, {"member": "IrO2(OH)", "ωB97M-V": 6.91}, {"member": "IrO2(OH)2", "ωB97M-V": 8.22}]}]}